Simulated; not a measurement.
{"formula": "YMg2Co", "space_group": "Cmcm", "property": "orbital make-up of the electronic states", "method": {"name": "r²SCAN, with Löwdin's projections of the states", "program": "our DFT code", "known_error": "In our tests on 61 crystals, our DFT code and VASP agreed within 0.05 eV on a centre and 1 point on a share nine times in ten, but another choice of orbitals often changes a share by 10 to 60% of itself, and typically moves a centre by 0.1 eV, or by 0.3 for an early metal's d and 0.7 for a metal's p."}, "notes": ["Our DFT code projects the states on free atoms' orbitals, made orthogonal by Löwdin's method, and our own script averages over energy, so counts and shares are approximate.", "A shell's centre is the mean energy of the middle 80% of its filled states, over all its element's atoms, and its marks are the means around their 10% and 90% points. Its count includes its share of the bonds, so a formally empty shell has one too.", "Energies are from the Fermi level, and states are counted down to −12 eV, or −17 for Y 4d. A shell may have gaps between its marks, so its centre is a mean and needn't be a level. Weight in a distant band can pull a mark far out, and the centre too.", "Densities of states are of both spins, and are converged to about 5%, except beside narrow peaks and in dips. Those at the Fermi level are averaged over about 0.1 eV, so beside a steep edge they take in its tail.", "The d shell of Y is wide enough to take in part of the neighbours' states, so its weight in the filled states and at the Fermi level can be too high.", "The remaining notes are on the crystal's structure and ground state.", "r²SCAN puts the magnetic metals Cr, Fe and Co too low in energy beside many of their compounds, so one that has been made can seem unstable, most of all where that element is among its competing phases.", "r²SCAN can give a metal moments that are too large, or that the real one lacks, and can choose the wrong order."], "caution": "Some of these results are doubtful; see the notes after them.", "values": {"filled_shells": {"Y 4d": {"electrons_per_atom": 2.6, "centre_eV": -1.57, "lower_mark_eV": -3.5, "upper_mark_eV": -0.3}, "Co 3d": {"electrons_per_atom": 8.0, "centre_eV": -1.89, "lower_mark_eV": -2.9, "upper_mark_eV": -0.8}}, "states_at_the_fermi_level_per_eV_per_atom": 0.42, "mean_states_per_eV_per_atom_in_ranges_from_the_fermi_level": {"−1.5 to 0 eV": 0.97, "−0.3 to 0 eV": 0.57, "0 to 0.3 eV": 0.54, "0 to 1.5 eV": 0.63}, "shares_at_the_fermi_level_percent": {"Y 4d": 38, "Co 3d": 22, "the rest": 40}, "states_at_the_fermi_level_per_eV_per_atom_of_its_element": {"Y 4d": 0.64, "Co 3d": 0.37}}, "structure": {"cell": {"a": 3.886, "b": 10.156, "c": 8.554}, "sites": [["Y", "4c", 0, 0.0612, 0.25], ["Mg", "8f", 0, 0.3484, 0.0539], ["Co", "4c", 0, 0.7661, 0.25]], "relaxed_in": "r²SCAN", "starting_structure": "a calculated one from the Alexandria database"}, "ground_state": {"method": "r²SCAN", "program": "our DFT code", "energy_above_hull_meV_per_atom": 96, "magnetic_order": "antiferromagnetic"}, "notes_on_the_results": {"notes": ["Within 1.5 eV of the Fermi level the density of states, per eV and atom and averaged over about 0.1 eV, is highest (1.85) at −1.15 eV. It stays above half of that from −1.48 to −0.98 eV. Within 1.5 eV of the Fermi level it is lowest (0.42) at the Fermi level.", "The rest of the states lies in shells that aren't named, such as most elements' outer s, or in no orbital, as between the atoms. At the Fermi level it is so large that the named shells are a poor description. Most metals' empty p shells aren't projected on, so their neighbours' counts and shares take in part of that weight."]}, "run_times": {"this_property": ["Our DFT code, r²SCAN single point with density of states (16 atoms, 144 k-points, 952-point k-mesh for the density of states, spin-polarised): 2.8 min on 16 vCPUs (Intel Xeon)."]}}